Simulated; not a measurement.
{"formula": "MnPd3", "space_group": "Fm-3m", "property": "relaxed structure and formation energy", "method": {"name": "r²SCAN", "program": "dft", "known_error": "On magnetic metals in our tests, it missed measured formation enthalpies by 0.08 eV per atom and volumes by 2% on average. Its competing phases and elements may have used any of our builds. Put on one zero, their energies agreed within 0.13 meV per atom in nine of ten, but about one magnetic run in fifty ended in another state."}, "notes": ["A learned potential took the relaxation's first steps, and DFT finished it. No distortion of lower symmetry was looked for, except any that an order of spins or orbitals brings, so the crystal may be unstable against one.", "The hull is built from a list of measured and predicted phases of these elements, in the same method. Most of those were relaxed by a learned potential and then loosely by DFT, which in a few left the potential's cell as it was.", "In our tests the cohesive energies of 22 transition metals missed by 0.4 eV per atom on average, and a compound carries its elements' errors in proportion.", "A label such as Pd1 counts that element's sites, in the structure's order.", "r²SCAN can give a metal moments that are too large, or that the real one lacks, and can choose the wrong order."], "caution": "Some of these results are doubtful; see the notes after them.", "structure": {"cell": {"a": 6.225}, "sites": [["Mn", "4a", 0, 0, 0], ["Pd", "4b", 0.5, 0.5, 0.5], ["Pd", "8c", 0.25, 0.25, 0.25]], "relaxed_in": "r²SCAN", "before_relaxation": {"source": "a calculated one from the Alexandria database", "space_group": "Fm-3m", "cell": {"a": 6.275}, "sites": [["Mn", "4a", 0, 0, 0], ["Pd", "4b", 0.5, 0.5, 0.5], ["Pd", "8c", 0.25, 0.25, 0.25]]}}, "values": {"formation_energy_eV_per_atom": -0.295, "energy_above_hull_meV_per_atom": 70, "cohesive_energy_eV_per_atom": 4.18, "band_gap_eV": 0.0, "states_at_fermi_level_per_eV_per_atom": 0.29, "unenhanced_sommerfeld_coefficient_mJ_per_K2_per_mol_of_atoms": 0.67, "density_g_per_cm3": 10.3, "volume_Å3_per_atom": 15.08, "magnetic_order": "antiferromagnetic", "kind_of_order_is_decided_in_this_method": true, "net_moment_μB_per_formula_unit": 0.0, "dimensions_of_bonding": 3, "is_polar": false, "nearest_neighbours_Å": {"Mn–Pd": 2.7, "Pd–Pd": 2.7}, "neighbours": {"Mn": "14 Pd (8 at 2.70 and 6 at 3.11 Å)", "Pd1": "8 Pd at 2.70 Å and 6 Mn at 3.11 Å", "Pd2": "4 Mn at 2.70 Å and 10 Pd (4 at 2.70 and 6 at 3.11 Å)"}, "lowest_mixture_of_other_formulas": [{"formula": "Mn3Pd11", "space_group": "Cmmm", "share_of_atoms": 0.7, "formation_energy_eV_per_atom": -0.321, "structure_is_from": "our own calculations"}, {"formula": "MnPd2", "space_group": "Pnma", "share_of_atoms": 0.3, "formation_energy_eV_per_atom": -0.454, "structure_is_from": "the Materials Project"}], "energy_above_that_mixture_meV_per_atom": 66}, "measured": ["Measured on MnPd3 (I4/mmm): volume 14.83 Å³/atom (diffraction)."], "notes_on_the_results": {"notes": ["The states at the Fermi level are averaged over about 0.1 eV. Its bands overlap so little that this average may be what gives it most of them, so they and the Sommerfeld coefficient are only rough.", "The formation energy is relative to antiferromagnetic δ-Mn (lower in r²SCAN than its usual form) and fcc Pd (ferromagnetic in r²SCAN, unlike the real metal; the moments lower that metal by about 10 meV per Pd atom).", "The crystal lies 70 meV per atom above another structure of this formula, a measured one (COD 1523902) in space group I4/mmm. That structure has a formation energy of −0.364 eV per atom and 14.9 Å³ per atom, and is listed with 8 atoms in its primitive cell. On its own mesh of k-points, that structure's gap is zero in r²SCAN.", "It has no gap, as the valence and conduction bands overlap, by at least 0.16 eV."]}, "run_times": {"relaxation_and_ground_state": ["The learned potential PET-OMat, first guess at the structure, which DFT may not use (4 atoms): 9 s on 4 vCPUs (AMD EPYC).", "r²SCAN single point, 7 runs (spin-polarised): from 5 s (4 atoms, 5×5×5 k-mesh) to 30 s (8 atoms, 512 k-points, light settings) on 4 vCPUs, summing to 1.8 min.", "r²SCAN single point, 2 runs (spin-polarised): 10 s (8 atoms, 864 k-points) and 12 s (16 atoms, 256 k-points, light settings) on 16 vCPUs (AMD EPYC).", "r²SCAN relaxation (4 atoms, 9×9×9 k-mesh, spin-polarised, 4 steps): 13 s on 4 vCPUs (Intel Xeon).", "r²SCAN relaxation, 2 runs (spin-polarised, 4 steps): 8 s (4 atoms, 15×15×15 k-mesh) and 13 s (8 atoms, 864 k-points) on 16 vCPUs (AMD EPYC).", "r²SCAN single point with band energies, 5 runs (8 atoms, 864 k-points, spin-polarised): from 12 s (bands at 15 k-points) to 23 s (bands at 333 k-points) on 16 vCPUs (AMD EPYC), summing to 77 s.", "Together these used 41 vCPU-minutes."]}}